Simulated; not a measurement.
{"formula": "KLiPtCl6", "space_group": "P312", "property": "effective masses", "method": {"name": "r²SCAN+rVV10 without spin–orbit coupling or phonons, as the bare bands' conductivity masses, averaged over each edge's carriers at 300 K", "program": "The DFT code and BoltzTraP2 26.3.1"}, "notes": ["A carrier's mass is the harmonic mean over directions.", "The distance to the next band is the least at one k-point, among the states within 0.1 eV of the edge.", "Spin–orbit coupling on its heavy atoms can change the masses markedly.", "Coordinates of k are in the reciprocal axes of the conventional cell.", "The remaining notes are on the crystal's structure and ground state.", "In our tests on compounds of Rh, Ir, Pd, Pt or Au with oxygen or a halogen, the gap in r²SCAN+rVV10 was typically 30 to 50% narrower than HSE06's, which may itself be too wide.", "With spin–orbit coupling a gap in r²SCAN+rVV10 is usually too narrow, so it needn't be nearer the real one than the gap without."], "caution": "Some of these results are doubtful; see the notes after them.", "structure": {"cell": {"a": 6.288, "c": 6.82}, "sites": [["K", "1a", 0, 0, 0], ["Li", "1d", "1/3", "2/3", 0.5], ["Pt", "1f", "2/3", "1/3", 0.5], ["Cl", "6l", 0.3736, 0.0224, 0.6976]], "relaxed_in": "r²SCAN+rVV10", "starting_structure": "a calculated one from the Alexandria database"}, "values": {"electron_mass_mₑ": 6.1, "electron_masses_by_direction_mₑ": {"in the ab plane": 7.5, "along c": 4.4}, "electron_density_of_states_mass_mₑ": 8.9, "effective_density_of_conduction_states_at_300_K_per_cm3": 6.6e+20, "conduction_bottom_at": "near k = (0.67, −0.33, 0.31)", "distance_to_the_next_conduction_band_eV": 0.05, "hole_mass_mₑ": 5.5, "hole_masses_by_direction_mₑ": {"in the ab plane": 7.0, "along c": 3.9}, "hole_density_of_states_mass_mₑ": 10, "effective_density_of_valence_states_at_300_K_per_cm3": 8.3e+20, "valence_top_at": "M", "distance_to_the_next_valence_band_eV": 0.03}, "ground_state": {"method": "r²SCAN+rVV10", "program": "dft", "energy_above_hull_meV_per_atom": 60, "magnetic_order": "none"}, "notes_on_the_results": {"on_the_method": {"known_error": "We have no test on bands as narrow as its electrons' and holes', whose masses depend strongly on the functional, and whose real carriers often hop as small polarons."}}, "run_times": {"this_property": ["r²SCAN+rVV10 single point with band energies, 2 runs (9 atoms, 4×4×4 k-mesh): 14 s (bands at 2 k-points) and 20 s (bands at 40 k-points) on 4 vCPUs (Intel Xeon).", "r²SCAN+rVV10 single point with band energies, 3 runs (9 atoms, 4×4×4 k-mesh): from 9 s to 18 s (both of those: bands at 320 k-points) on 16 vCPUs, summing to 39 s.", "BoltzTraP2, band interpolation and Boltzmann transport (9 atoms, 6 bands, 219 irreducible k-points): 6 s on 4 vCPUs (AMD EPYC).", "Together these used 13 vCPU-minutes."]}}